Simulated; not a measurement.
{"formula": "Rb2KCrF6", "space_group": "I4/m", "property": "Bader charges", "method": {"name": "r²SCAN+U (U = 1 eV on Cr), with Bader's analysis of the density", "program": "our DFT code", "known_error": "In our tests on over 100 crystals, our DFT code's and VASP's mean charges of an element differed by 0.01 e in the median, and by about 0.3 e at most, in perchlorates, where our DFT code's match a calculation with all the electrons."}, "notes": ["A Bader charge is not an oxidation state: in a salt it's usually smaller, and in an alloy it also counts how the atoms share the space.", "Our own script averages the atoms' charges, and gives any maximum of the density on a bond between two like atoms of a non-metal or metalloid to those atoms.", "The remaining notes are on the crystal's structure and ground state.", "In our tests on five chlorides and bromides, the gap in r²SCAN with a U was up to 1.5 eV too narrow. We have tested no fluoride, whose gap may be several eV too narrow.", "r²SCAN+U can choose the wrong magnetic order, or give one to a crystal that really has none."], "caution": "The crystal's structure or ground state is in some doubt; see the notes after the results.", "values": {"mean_charges_e": {"Rb": 0.91, "K": 0.89, "Cr": 2.04, "F": -0.79}, "mean_basin_volumes_Å3": {"Rb": 25.2, "K": 18.0, "Cr": 7.4, "F": 15.2}}, "structure": {"cell": {"a": 13.723, "c": 8.883}, "sites": [["Rb", "4d", 0, 0.5, 0.25], ["Rb", "16i", 0.1062, 0.2124, 0.2255], ["K", "2a", 0, 0, 0], ["K", "8h", 0.237, 0.4129, 0], ["Cr", "2b", 0, 0, 0.5], ["Cr", "8h", 0.0951, 0.6962, 0], ["F", "4e", 0, 0, 0.2846], ["F", "8h", 0.0386, 0.3463, 0], ["F", "8h", 0.0522, 0.8284, 0], ["F", "8h", 0.1375, 0.5648, 0], ["F", "8h", 0.228, 0.7413, 0], ["F", "8h", 0.3743, 0.5624, 0], ["F", "16i", 0.0958, 0.6991, 0.2169]], "relaxed_in": "r²SCAN+U (U = 1 eV on Cr)", "starting_structure": "a calculated one from the Materials Project"}, "ground_state": {"method": "r²SCAN+U", "program": "our DFT code", "energy_above_hull_meV_per_atom": 0, "magnetic_order": "ferromagnetic", "kind_of_order_is_decided_in_this_method": false}, "notes_on_the_results": {"notes": ["The remaining notes are on the crystal's structure and ground state.", "The magnetic order is undecided, since the lowest states are too close to rank with confidence.", "The gap depends on the order: in r²SCAN+U and on the same k-points, another state, with opposed spins and no net moment, has a gap that is 0.07 eV wider."]}, "run_times": {"this_property": ["Our DFT code, r²SCAN+U single point with Bader charges (50 atoms, 48 k-points, spin-polarised): 3.5 min on 16 vCPUs (Intel Xeon)."]}}